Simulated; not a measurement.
{"formula": "V3S4", "space_group": "C2/m", "property": "electric field gradients and quadrupole couplings", "method": {"name": "r²SCAN", "program": "dft", "known_error": "In our tests on 74 crystals, none a known magnet or with a U, 83 quadrupole couplings lay typically 10% from the measured ones, but small ones can be far off, and in four salts with nearly degenerate d orbitals Fe's Mössbauer splittings were mostly 1.6 to 3 times too large."}, "notes": ["The gradients are for atoms at rest. Vzz is the tensor's principal value of largest size. A coupling is the size of eQVzz/h, for the isotope's tabulated quadrupole moment Q (Stone, IAEA, INDC(NDS)-0833, 2021). A site's number counts its element's sites in the structure's order.", "The gradients are those of the magnetic state, whose order, uneven filling of the orbitals or slight distortion can give a site a gradient or an asymmetry that the structure's symmetry forbids. Where it makes a site's atoms differ, the largest is given. An NQR line leaves out the hyperfine field of that order, which would split it.", "The remaining notes are on the crystal's structure and ground state.", "r²SCAN can give a metal moments that are too large, or that the real one lacks, and can choose the wrong order.", "r²SCAN's large moments on V made several metals' volumes over 5% too large in our tests."], "caution": "Some of these results are doubtful; see the notes after them.", "structure": {"cell": {"a": 12.697, "b": 3.401, "c": 6.013, "beta": 116.42}, "sites": [["V", "2a", 0, 0, 0], ["V", "4i", 0.2596, 0, 0.2921], ["S", "4i", 0.1165, 0, 0.4458], ["S", "4i", 0.3645, 0, 0.0232]], "relaxed_in": "r²SCAN", "starting_structure": "a measured one from the Crystallography Open Database"}, "values": {"sites": {"V1": {"Vzz_1e21_V_per_m2": 2.08, "asymmetry": 0.79, "Vzz_axis": "at 63° to its shortest bond (to S)", "isotope": "51V", "quadrupole_coupling_size_MHz": 2.61, "highest_NQR_line_MHz": 0.522}, "V2": {"Vzz_1e21_V_per_m2": -2.94, "asymmetry": 0.21, "Vzz_axis": "towards a neighbouring S", "isotope": "51V", "quadrupole_coupling_size_MHz": 3.7, "highest_NQR_line_MHz": 0.79}, "S1": {"Vzz_1e21_V_per_m2": -1.85, "asymmetry": 0.8, "isotope": "33S", "quadrupole_coupling_size_MHz": 3.11, "highest_NQR_line_MHz": 1.71}, "S2": {"Vzz_1e21_V_per_m2": -1.94, "asymmetry": 0.33, "isotope": "33S", "quadrupole_coupling_size_MHz": 3.25, "highest_NQR_line_MHz": 1.65}}}, "ground_state": {"method": "r²SCAN", "program": "dft", "energy_above_hull_meV_per_atom": 0, "magnetic_order": "antiferromagnetic"}, "notes_on_the_results": {"notes": ["By Löwdin's projections, V1's d orbitals hold 3.74 electrons, and dxy + dx²−y² − (dxz + dyz)/2 − dz² is +0.18, with z along the axis of Vzz; V2's d orbitals hold 3.76 electrons, and dxy + dx²−y² − (dxz + dyz)/2 − dz² is −0.24, with z along the axis of Vzz. These counts move charge from anions to cations, so they compare only between sites with like neighbours, and to about 0.03 electron. A positive imbalance makes Vzz more positive, but uneven p orbitals, which aren't counted, often outweigh it.", "At S1 and S2, a coarser mesh of k-points may change the gradient by up to a quarter, or by 0.04 × 10²¹ V/m² where it is small.", "The remaining notes are on the crystal's structure and ground state.", "Its volume ends 6% larger than in the measured structure from which it began, which is beyond the usual error.", "In its magnetic order, a distortion strains the crystal by up to 1.0% and shifts atoms by up to 0.02 Å, which is averaged out in the structure that is given.", "The ground state's bands, in r²SCAN, touch or overlap only slightly, and that functional can close a real gap."]}, "run_times": {"this_property": ["r²SCAN single point with electric field gradients, 2 runs (14 atoms, spin-polarised): 44 s (432 k-points) and 93 s (900 k-points) on 16 vCPUs (AMD EPYC).", "r²SCAN single point (14 atoms, 432 k-points, spin-polarised): 58 s on 16 vCPUs (Intel Xeon).", "Together these used 52 vCPU-minutes."]}}